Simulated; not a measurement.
{"formula": "LuPdIn", "space_group": "P-62m", "property": "electric field gradients and quadrupole couplings", "method": {"name": "r²SCAN", "program": "our DFT code", "known_error": "In our tests on 74 crystals, 83 quadrupole couplings of various elements lay typically 10% from the measured ones, and within 25% four times in five, though small ones can be far off."}, "notes": ["The gradients are for atoms at rest. Vzz is the tensor's principal value of largest size. A coupling is the size of eQVzz/h, for the isotope's tabulated quadrupole moment Q (Stone, IAEA, INDC(NDS)-0833, 2021). A site's number counts its element's sites in the structure's order.", "Spin–orbit coupling is left out, which can move the gradients at and beside Lu and In. In our tests it moved some heavy elements' by next to nothing, and Bi's in Bi₂Se₃ by over half."], "caution": "Some of these results are doubtful; see the notes after them.", "structure": {"cell": {"a": 7.716, "c": 3.617}, "sites": [["Lu", "3f", 0.4033, 0, 0], ["Pd", "1a", 0, 0, 0], ["Pd", "2d", "1/3", "2/3", 0.5], ["In", "3g", 0.7334, 0, 0.5]], "relaxed_in": "r²SCAN", "starting_structure": "a calculated one from the Materials Project"}, "values": {"sites": {"Lu": {"Vzz_1e21_V_per_m2": 7.47, "asymmetry": 0.1, "isotope": "175Lu", "quadrupole_coupling_size_MHz": 630, "highest_NQR_line_MHz": 135}, "Pd1": {"Vzz_1e21_V_per_m2": 4.82, "asymmetry": 0.0, "isotope": "105Pd", "quadrupole_coupling_size_MHz": 76.9, "highest_NQR_line_MHz": 23.1}, "Pd2": {"Vzz_1e21_V_per_m2": 14.7, "asymmetry": 0.0, "isotope": "105Pd", "quadrupole_coupling_size_MHz": 235, "highest_NQR_line_MHz": 70.6}, "In": {"Vzz_1e21_V_per_m2": -6.76, "asymmetry": 0.98, "isotope": "115In", "quadrupole_coupling_size_MHz": 126, "highest_NQR_line_MHz": 19.3}}}, "ground_state": {"method": "r²SCAN", "program": "our DFT code", "energy_above_hull_meV_per_atom": 0, "magnetic_order": "none"}, "notes_on_the_results": {"notes": ["By Löwdin's projections, In's p orbital along the axis of Vzz holds 0.91 electrons, and the two across it 0.76 each on average. These counts move charge from anions to cations, so they compare only between sites with like neighbours, and to about 0.03 electron. In our tests an imbalance of under 0.2 electron followed the gradient poorly.", "The gradient at Pd1 and Pd2 is what is left of large parts that cancel. In our repeats of gradients over 0.3 × 10²¹ V/m² that passed our other checks, our DFT code's and VASP's sizes differed by over a quarter at 3 of 36 sites of Pd and 12 of 55 of Pt.", "At Lu, Pd1 and Pd2, a coarser mesh of k-points may change the gradient by up to a quarter, or by 0.04 × 10²¹ V/m² where it is small.", "Where the asymmetry is near 1, Vzz's sign and axis say little.", "The remaining notes are on the crystal's structure and ground state.", "Learned potentials relaxed some other structures of this formula and put them higher, and DFT didn't calculate them, so one may still be lower."]}, "run_times": {"this_property": ["Our DFT code, r²SCAN single point with electric field gradients (9 atoms, 2,783 k-points): 48 s on 16 vCPUs (AMD EPYC).", "Our DFT code, r²SCAN single point with electric field gradients (9 atoms, 1,458 k-points): 95 s on 4 vCPUs (AMD EPYC).", "Our DFT code, r²SCAN single point (9 atoms, 686 k-points): 71 s on 4 vCPUs (AMD EPYC).", "Together these used 24 vCPU-minutes."]}}